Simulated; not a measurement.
{"formula": "Sr2ZnInO5", "space_group": "Cmc2_1", "property": "relaxed structure and formation energy", "method": {"name": "r²SCAN", "program": "dft", "known_error": "On oxides and halides in our tests, it missed measured formation enthalpies by 0.07 eV per atom and volumes by 1% on average. Its competing phases and elements may have used any of our builds. Put on one zero, their energies agreed within 0.13 meV per atom in nine of ten, but about one magnetic run in fifty ended in another state."}, "notes": ["A learned potential took the relaxation's first steps, and DFT finished it. No distortion of lower symmetry was looked for, except any that an order of spins or orbitals brings, so the crystal may be unstable against one.", "The hull is built from a list of measured and predicted phases of these elements, in the same method. Most of those were relaxed by a learned potential and then loosely by DFT, which in a few left the potential's cell as it was.", "A label such as Sr1 counts that element's sites, in the structure's order.", "Our list of phases has no other structure of this formula, so none was compared.", "Where the moments lie on non-metals, the gap in r²SCAN can be far narrower than a hybrid functional's.", "r²SCAN can choose the wrong magnetic order, or give one to a crystal that really has none."], "caution": "Some of these results are doubtful; see the notes after them.", "values": {"formation_energy_eV_per_atom": -2.157, "energy_above_hull_meV_per_atom": 97, "cohesive_energy_eV_per_atom": 4.56, "band_gap_eV": 0.55, "gap_is_direct": true, "least_direct_gap_eV": 0.55, "density_g_per_cm3": 5.92, "volume_Å3_per_atom": 13.58, "magnetic_order": "ferromagnetic", "kind_of_order_is_decided_in_this_method": false, "net_moment_μB_per_formula_unit": 1.0, "dimensions_of_bonding": 3, "is_polar": true, "nearest_neighbours_Å": {"Zn–O": 1.93, "In–O": 2.16, "Sr–O": 2.45}, "neighbours": {"Sr1": "8 O at 2.45 to 2.70 Å", "Sr2": "8 O at 2.55 to 2.83 Å", "Zn": "5 O (4 at 1.93 to 2.10 and 1 at 2.61 Å) [distorted ZnO₅ trigonal bipyramid]", "In": "6 O at 2.16 to 2.27 Å [InO₆ octahedron, angles 81 to 100°]", "O1": "2 Zn at 1.93 Å (125° apart), 1 In at 2.19 Å and 2 Sr at 2.64 and 2.83 Å", "O2": "2 In at 2.23 Å (100° apart) and 3 Sr (1 at 2.45 and 2 at 2.55 Å)", "O3": "2 In at 2.27 Å (98° apart), 1 Zn at 2.61 Å and 3 Sr (2 at 2.70 and 1 at 2.71 Å)", "O4": "1 Zn at 2.10 Å, 1 In at 2.16 Å (Zn–O–In 177°) and 4 Sr (2 at 2.62 and 2 at 2.67 Å)", "O5": "1 Zn at 1.97 Å and 4 Sr (2 at 2.50 and 2 at 2.61 Å)"}, "shortest_distances_of_other_pairs_Å": {"Zn–In": 3.15, "Sr–In": 3.16, "Sr–Zn": 3.19, "Sr–Sr": 3.42, "Zn–Zn": 3.42, "In–In": 3.42}, "lowest_mixture_of_other_formulas": [{"formula": "SrZnO2", "space_group": "Pnma", "share_of_atoms": 0.444, "formation_energy_eV_per_atom": -2.323, "structure_is_from": "the Materials Project"}, {"formula": "SrIn2O4", "space_group": "Pnma", "share_of_atoms": 0.389, "formation_energy_eV_per_atom": -2.242, "structure_is_from": "the Materials Project"}, {"formula": "SrO2", "space_group": "C2/c", "share_of_atoms": 0.167, "formation_energy_eV_per_atom": -2.097, "structure_is_from": "OQMD"}], "energy_above_that_mixture_meV_per_atom": 97}, "structure": {"cell": {"a": 3.423, "b": 13.757, "c": 10.379}, "sites": [["Sr", "4a", 0, 0.1191, 0], ["Sr", "4a", 0, 0.1303, 0.3854], ["Zn", "4a", 0, 0.4903, 0.2047], ["In", "4a", 0, 0.2006, 0.6751], ["O", "4a", 0, 0.0445, 0.6332], ["O", "4a", 0, 0.295, 0.0377], ["O", "4a", 0, 0.3202, 0.3162], ["O", "4a", 0, 0.3569, 0.6946], ["O", "4a", 0, 0.4873, 0.3944]], "relaxed_in": "r²SCAN", "before_relaxation": {"source": "a calculated one from the Alexandria database", "space_group": "Cmc2_1", "cell": {"a": 3.401, "b": 14.485, "c": 10.337}, "sites": [["Sr", "4a", 0, 0.1155, 0], ["Sr", "4a", 0, 0.1286, 0.4055], ["Zn", "4a", 0, 0.4885, 0.2252], ["In", "4a", 0, 0.2144, 0.6952], ["O", "4a", 0, 0.0588, 0.6605], ["O", "4a", 0, 0.2868, 0.0538], ["O", "4a", 0, 0.2976, 0.3325], ["O", "4a", 0, 0.3692, 0.6943], ["O", "4a", 0, 0.4996, 0.4142]]}}, "notes_on_the_results": {"notes": ["The lowest orders that were compared lie within 1 meV per magnetic atom of each other, so in this method the crystal would order only below about 10 K, if at all, unless other pairs of spins couple more strongly.", "Through its 8 O, Sr1 shares faces with 3 Sr, edges with 3 Sr, 4 Zn and 3 In, and corners with 4 Sr and 3 In. Through its 8 O, Sr2 shares faces with 3 Sr and 1 In, edges with 3 Sr, 2 Zn and 2 In, and corners with 4 Sr, 3 Zn and 2 In. Through its 5 O, Zn shares edges with 6 Sr and 2 In, and corners with 3 Sr, 2 Zn (Zn–O–Zn 125°) and 1 In. Through its 6 O, In shares a face with 1 Sr, edges with 5 Sr, 2 Zn and 2 In, and corners with 5 Sr and 1 Zn.", "The formation energy is relative to fcc Sr (ferromagnetic in r²SCAN, unlike the real metal; the moments lower that metal by about 8 meV per Sr atom), hcp Zn, tetragonal In and O₂ molecules.", "The SrO₂ in the mixture lies 9 meV per atom below a measured form, which is in space group I4/mmm (COD 1010114).", "The magnetic order is undecided, since the lowest states are too close to rank with confidence.", "The gap depends on the order: in r²SCAN and on the same k-points, another state, with opposed spins and no net moment, has a gap that is 0.16 eV wider.", "The band gap is direct, at a point near k = (0, 0.67, 0). Both edges of the gap belong to the minority spin. Here k is in the reciprocal axes of the conventional cell."]}, "run_times": {"relaxation_and_ground_state": ["The learned potential PET-MAD, first guess at the structure, which DFT may not use (18 atoms): 15 s on 4 vCPUs (AMD EPYC).", "r²SCAN single point, 5 runs (18 atoms): from 14 s (81 k-points, light settings) to 34 s (81 k-points, spin-polarised) on 4 vCPUs (AMD EPYC), summing to 2.0 min.", "r²SCAN single point, 9 runs (spin-polarised): from 5 s (18 atoms, 81 k-points, light settings) to 20 s (18 atoms, 180 k-points) on 16 vCPUs (AMD EPYC), summing to 2.3 min.", "r²SCAN relaxation (18 atoms, 180 k-points, spin-polarised, 16 steps): 57 s on 16 vCPUs (AMD EPYC).", "r²SCAN single point, 7 runs (spin-polarised, light settings): from 13 s (18 atoms, 81 k-points) to 48 s (36 atoms, 40 k-points) on 16 vCPUs (AMD EPYC), summing to 3.1 min.", "r²SCAN single point (18 atoms, 81 k-points, spin-polarised, light settings): 41 s on 4 vCPUs (AMD EPYC).", "r²SCAN single point with band energies, 3 runs (18 atoms, 180 k-points, spin-polarised): from 25 s (bands at 11 k-points) to 38 s (bands at 123 k-points) on 16 vCPUs (AMD EPYC), summing to 91 s.", "Together these used 2.3 vCPU-hours."]}}